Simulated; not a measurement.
{"formula": "BaAgCrSe3", "space_group": "P2_1/m", "property": "Bader charges", "method": {"name": "r²SCAN, with Bader's analysis of the density", "program": "our DFT code", "known_error": "In our tests on over 100 crystals, our DFT code's and VASP's mean charges of an element differed by 0.01 e in the median, and by about 0.3 e at most, in perchlorates, where our DFT code's match a calculation with all the electrons."}, "notes": ["Sites are numbered by element in the order of the structure's list, and are given only where an element's atoms differ by 0.05 e or more.", "A Bader charge is not an oxidation state: in a salt it's usually smaller, and in an alloy it also counts how the atoms share the space.", "Our own script averages the atoms' charges, and gives any maximum of the density on a bond between two like atoms of a non-metal or metalloid to those atoms.", "The remaining notes are on the crystal's structure and ground state.", "r²SCAN can choose the wrong magnetic order, or give one to a crystal that really has none."], "caution": "The crystal's structure or ground state is in some doubt; see the notes after the results.", "values": {"mean_charges_e": {"Ag": 0.19, "Ba": 1.44, "Cr": 1.27, "Se": -0.97}, "charges_of_unlike_sites_e": {"Se1": -1.0, "Se2": -0.95, "Se3": -0.94}, "mean_basin_volumes_Å3": {"Ag": 18.6, "Ba": 26.6, "Cr": 11.6, "Se": 29.6}}, "structure": {"cell": {"a": 7.901, "b": 4.066, "c": 9.537, "beta": 108.36}, "sites": [["Ag", "2e", 0.0837, 0.25, 0.0969], ["Ba", "2e", 0.2321, 0.25, 0.7718], ["Cr", "2e", 0.672, 0.25, 0.6456], ["Se", "2e", 0.1173, 0.25, 0.3773], ["Se", "2e", 0.5412, 0.25, 0.3702], ["Se", "2e", 0.7127, 0.25, 0.9387]], "relaxed_in": "r²SCAN", "starting_structure": "a calculated one from the Open Quantum Materials Database"}, "ground_state": {"method": "r²SCAN", "program": "our DFT code", "energy_above_hull_meV_per_atom": 52, "magnetic_order": "antiferromagnetic", "kind_of_order_is_decided_in_this_method": false}, "notes_on_the_results": {"notes": ["The remaining notes are on the crystal's structure and ground state.", "The magnetic order is undecided, since the lowest states are too close to rank with confidence.", "The gap depends on the order: in r²SCAN and on the same k-points, another state, with a net moment of 3.0 μB per formula unit, has a gap that is 0.11 eV narrower.", "Without a U, the gap in r²SCAN of a compound with moments on an open d shell can be several times too narrow."]}, "run_times": {"this_property": ["Our DFT code, r²SCAN single point with Bader charges (24 atoms, 72 k-points, spin-polarised): 55 s on 16 vCPUs (AMD EPYC)."]}}